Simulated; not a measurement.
{"formula": "TaPt5", "space_group": "Cmmm", "property": "electric field gradients and quadrupole couplings", "method": {"name": "r²SCAN", "program": "dft", "known_error": "These runs use's own PAW data, which differ from the ground state's."}, "notes": ["The gradients are for atoms at rest. Vzz is the tensor's principal value of largest size. A coupling is the size of eQVzz/h, for the isotope's tabulated quadrupole moment Q (Stone, IAEA, INDC(NDS)-0833, 2021). A site's number counts its element's sites in the structure's order.", "Spin–orbit coupling is left out, which can move the gradients at and beside Ta and Pt. In our tests it moved some heavy elements' by next to nothing, and Bi's in Bi₂Se₃ by over half."], "caution": "Some of these results are doubtful; see the notes after them.", "values": {"sites": {"Ta": {"Vzz_1e21_V_per_m2": -5.89, "asymmetry": 0.57, "isotope": "181Ta", "quadrupole_coupling_size_MHz": 452, "highest_NQR_line_MHz": 93.5}, "Pt1": {"Vzz_1e21_V_per_m2": -12.5, "asymmetry": 0.18, "Vzz_axis": "along b"}, "Pt2": {"Vzz_1e21_V_per_m2": -8.68, "asymmetry": 0.22, "Vzz_axis": "along c"}, "Pt3": {"Vzz_1e21_V_per_m2": -3.42, "asymmetry": 0.1, "Vzz_axis": "along a"}}}, "structure": {"cell": {"a": 3.931, "b": 11.835, "c": 4.01}, "sites": [["Ta", "2a", 0, 0, 0], ["Pt", "2c", 0.5, 0, 0.5], ["Pt", "4i", 0, 0.3416, 0], ["Pt", "4j", 0, 0.1645, 0.5]], "relaxed_in": "r²SCAN", "starting_structure": "a calculated one from the Alexandria database"}, "ground_state": {"method": "r²SCAN", "program": "dft", "energy_above_hull_meV_per_atom": 9, "magnetic_order": "none"}, "notes_on_the_results": {"notes": ["By Löwdin's projections in the DFT code, Pt1's d orbitals hold 8.93 electrons, and dxy + dx²−y² − (dxz + dyz)/2 − dz² is −0.07, with z along the axis of Vzz; Pt2's d orbitals hold 8.97 electrons, and dxy + dx²−y² − (dxz + dyz)/2 − dz² is −0.02, with z along the axis of Vzz; Pt3's d orbitals hold 8.95 electrons, and dxy + dx²−y² − (dxz + dyz)/2 − dz² is −0.02, with z along the axis of Vzz. These counts move charge from anions to cations, so they compare only between sites with like neighbours, and to about 0.03 electron. A positive imbalance makes Vzz more positive, but uneven p orbitals, which aren't counted, often outweigh it.", "The gradient at Pt1, Pt2 and Pt3 is what is left of large parts that cancel.", "At Ta, a coarser mesh of k-points may change the gradient by up to a quarter, or by 0.04 × 10²¹ V/m² where it is small.", "We haven't compared a gradient at Pt1, Pt2 and Pt3 with measurement, so the known error doesn't cover it."]}, "run_times": {"this_property": ["r²SCAN single point with electric field gradients (6 atoms, 4,200 k-points): 3.3 min on 4 vCPUs (Intel Xeon).", "r²SCAN single point with electric field gradients on a coarser k-mesh as a check (6 atoms, 2,112 k-points): 86 s on 4 vCPUs (Intel Xeon).", "r²SCAN single point (6 atoms, 900 k-points): 39 s on 4 vCPUs (Intel Xeon).", "Together these used 21 vCPU-minutes."]}}